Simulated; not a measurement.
{"formula": "GaSe2", "space_group": "P-1", "property": "quasiparticle band gap", "method": {"name": "G₀W₀ from r²SCAN, without phonons or spin–orbit coupling, but for the values that name the coupling", "program": "dft", "known_error": "In our tests on 44 semiconductors without heavy atoms, none an oxide, G₀W₀ from r²SCAN missed the measured band gap by 0.15 eV on average, and was more often too wide."}, "notes": ["For the gap with spin–orbit coupling, each band edge is moved as the coupling moves it in r²SCAN.", "Excitons absorb light below this gap: by some tens of meV in a covalent semiconductor, by up to several tenths of an eV in an oxide, and by 1 to 4 eV where molecular ions or separate groups, such as NO₂⁻ or VO₄³⁻, hold them.", "The DFT code gives the quasiparticle levels, and our own scripts extrapolate them in plane waves and k-points and interpolate them onto a denser mesh of k-points.", "Coordinates of k are in the reciprocal axes of the conventional cell."], "caution": "Some of these results are doubtful; see the notes after them.", "values": {"band_gap_eV": 1.77, "gap_type": "indirect, but nearly direct", "valence_top_at": "near k = (0.1, 0.3, 0)", "conduction_bottom_at": "zone-boundary point k = (0, 0.5, 0)", "least_direct_gap_eV": 1.8, "least_direct_gap_at": "zone-boundary point k = (0, 0.5, 0)", "numerical_error_eV": 0.05, "quasiparticle_weight_at_valence_top": 0.76, "quasiparticle_weight_at_conduction_bottom": 0.79, "gap_between_the_same_states_in_r²SCAN_eV": 0.74, "gap_between_the_same_states_with_bare_exchange_eV": 7.1, "band_gap_with_spin_orbit_eV": 1.77, "least_direct_gap_with_spin_orbit_eV": 1.79}, "structure": {"cell": {"a": 3.851, "b": 5.271, "c": 7.83, "alpha": 100.43, "beta": 96.9, "gamma": 96.34}, "sites": [["Ga", "2i", 0.2134, 0.5027, 0.3329], ["Se", "2i", 0.1622, 0.6969, 0.0879], ["Se", "2i", 0.3184, 0.779, 0.6308]], "relaxed_in": "r²SCAN+rVV10", "starting_structure": "a calculated one from the Alexandria database"}, "ground_state": {"method": "r²SCAN+rVV10", "program": "dft", "energy_above_hull_meV_per_atom": 89, "band_gap_eV": 0.73, "magnetic_order": "none"}, "notes_on_the_results": {"notes": ["G₀W₀ starts from r²SCAN without rVV10, whose gap on this structure is 0.74 eV.", "At their nearest, the two edges' k-points lie 0.27 Å⁻¹ apart.", "Other k-points, in another valley or along a flat band, lie so near an edge in energy that whether the gap is direct is too close to tell. Taken at face value, the valence band is 0.03 eV lower at the zone-boundary point k = (0, 0.5, 0) than at a point near k = (0.1, 0.3, 0).", "On 96 k-points, with the screening and the empty bands cut off at 100 eV, G₀W₀'s gap is an unconverged 1.69 eV. Extrapolating the mesh, from 40 and 96 points, changes that by +0.01 eV. Extrapolating the basis, by runs with harder PAW files and cutoffs of up to 260 eV on a coarser mesh, and by a remainder that is fitted to higher cutoffs in small cells, changes it by +0.07 eV. The numerical error is about ±0.05 eV, mostly from the basis.", "G₀W₀ more than doubles r²SCAN's gap, so it depends more than usual on that start. In our tests on 14 such crystals, a start from HSE06 gave 0.1 to 1.3 eV more, with a median of 0.45.", "Spin–orbit coupling changes r²SCAN's gap by under 0.02 eV."]}, "run_times": {"this_property": ["G₀W₀@r²SCAN quasiparticle energies with their ground state (6 atoms, 40 k-points, 394 bands, 100 eV screening cutoff): 9 s on 16 vCPUs (Intel Xeon).", "G₀W₀@r²SCAN quasiparticle energies with their ground state (6 atoms, 96 k-points, 394 bands, 100 eV screening cutoff): 18 s on 60 vCPUs (Intel Xeon).", "G₀W₀@r²SCAN quasiparticle energies with their ground state, 4 runs (6 atoms, 4 k-points): from 6 s (394 bands, 100 eV screening cutoff) to 2.0 min (1,517 bands, 260 eV screening cutoff) on 4 vCPUs (Intel Xeon), summing to 3.0 min.", "r²SCAN+rVV10 single point with band energies (6 atoms, 162 k-points, bands at 60 k-points): 8 s on 16 vCPUs (Intel Xeon).", "r²SCAN+rVV10 single point with band energies (6 atoms, 162 k-points, bands at 2 k-points): 23 s on 4 vCPUs (Intel Xeon).", "r²SCAN single point, 2 runs (6 atoms): 8 s (72 k-points) and 10 s (240 k-points) on 4 vCPUs.", "r²SCAN single point with band energies (6 atoms, 162 k-points, bands at 414 k-points): 9 s on 16 vCPUs (AMD EPYC).", "r²SCAN single point with band energies, 3 runs (6 atoms, 162 k-points): from 12 s (bands at 39 k-points) to 13 s (bands at 15 k-points) on 4 vCPUs (AMD EPYC), summing to 38 s.", "r²SCAN+SOC single point with band energies (6 atoms, 105 k-points, with a search for the band edges over many further k-points): 8 s on 16 vCPUs (Intel Xeon).", "r²SCAN single point with band energies (6 atoms, 162 k-points, bands at 2 k-points): 11 s on 4 vCPUs (Intel Xeon).", "Together these used 45 vCPU-minutes."]}}